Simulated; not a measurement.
{"material": "amorphous Si₆₁P₂₅Al₁₄ oxide", "nominal_atomic_percent": {"Al": 4.58, "O": 67.27, "P": 8.18, "Si": 19.97}, "how_its_cells_were_made": "The learned potential PET-MAD-S 1.6 cooled 6 melts of about 100 atoms (starting temperature 4100 to 4500 K) at 90 to 99 K/ps, with its pressure corrected to DFT's, to 45% of their starting temperature, and then to 300 K in a few ps. VASP, in r²SCAN+rVV10 without spin, then relaxed each glass's atoms and volume at 0 K. Springs kept the hot anions from pairing. So fast a quench leaves more disorder than a real glass has, and the composition may really crystallise or unmix.", "cell": "Number 2 of 6. One cell's values scatter about the glass's.", "atoms_in_the_cell": {"Al": 5, "O": 70, "P": 9, "Si": 20}, "structure": {"method": "A learned potential's quench, last relaxed in r²SCAN+rVV10 by our DFT code.", "cubic_cell_side_angstrom": 11.512, "positions_angstrom": {"Al": [[7.99, 3.81, 8.45], [2.38, 1.9, 6.26], [2.26, 4.14, 8.63], [4.8, 10.72, 10.4], [10.67, 0.31, 2.41]], "O": [[3.58, 0.38, 9.94], [6.4, 1.37, 2.2], [1.43, 7.95, 2.24], [8.04, 7.5, 8.91], [10.35, 10.55, 10.55], [8.73, 0.61, 6.07], [5.61, 6.44, 2.71], [9.64, 8.27, 7.07], [9.62, 4.58, 8.59], [8.47, 2.72, 3.22], [3.21, 0.8, 2.38], [7.96, 5.82, 3.69], [5.06, 10.53, 2.21], [5.96, 11.38, 6.71], [11.49, 8.52, 0.05], [1.05, 3.86, 4.46], [2.94, 2.26, 4.66], [7.61, 10.6, 1.71], [5.5, 10.07, 8.98], [7.32, 10.84, 4.53], [3.32, 1.21, 7.57], [7.84, 11.21, 8.49], [8.16, 3.33, 0.85], [9.98, 7.26, 4.79], [10.3, 4.03, 1.97], [10.34, 0.22, 8.0], [11.06, 4.16, 6.62], [2.05, 2.94, 2.39], [3.38, 4.63, 3.74], [6.92, 4.47, 7.29], [10.0, 6.6, 2.29], [2.64, 2.66, 9.46], [2.1, 3.61, 6.87], [10.78, 10.34, 1.56], [7.24, 9.13, 7.1], [3.94, 9.4, 11.29], [2.58, 10.02, 3.3], [8.32, 8.41, 3.04], [2.88, 7.65, 7.34], [0.37, 5.97, 0.73], [6.8, 5.6, 0.57], [9.52, 9.87, 5.35], [5.33, 6.66, 7.51], [0.62, 4.8, 8.83], [6.67, 8.22, 1.0], [5.81, 5.59, 5.2], [0.09, 9.18, 4.23], [6.19, 3.89, 3.2], [5.87, 0.03, 11.45], [7.4, 4.11, 10.03], [8.47, 2.21, 8.07], [0.79, 1.25, 6.48], [3.38, 5.38, 8.72], [9.37, 5.41, 11.48], [7.72, 6.84, 6.46], [0.74, 0.87, 2.91], [11.21, 2.57, 8.54], [4.57, 11.35, 4.54], [0.44, 8.38, 6.53], [9.55, 0.24, 3.75], [4.13, 7.67, 9.59], [1.34, 5.99, 6.09], [1.32, 0.58, 8.96], [4.51, 6.98, 0.42], [2.26, 7.49, 11.25], [6.42, 1.74, 4.77], [2.35, 7.93, 4.74], [9.13, 8.82, 0.51], [9.9, 1.63, 1.48], [1.53, 1.33, 0.52]], "P": [[8.82, 11.12, 4.9], [1.83, 1.41, 1.94], [9.23, 2.91, 1.87], [8.22, 7.92, 7.51], [3.72, 7.93, 11.02], [10.43, 9.68, 0.2], [10.96, 4.06, 8.19], [2.49, 3.49, 3.81], [2.76, 1.2, 9.01]], "Si": [[9.04, 7.03, 3.52], [0.14, 1.09, 7.93], [1.76, 7.54, 6.19], [6.03, 0.2, 5.16], [10.4, 5.52, 1.2], [0.98, 7.49, 0.77], [6.81, 2.42, 3.35], [6.23, 11.42, 1.47], [5.95, 6.81, 1.19], [10.59, 8.57, 5.6], [8.82, 0.72, 7.75], [6.59, 10.4, 7.88], [7.91, 4.68, 11.38], [3.82, 11.0, 3.13], [1.53, 8.8, 3.63], [7.95, 9.03, 1.59], [6.37, 5.42, 3.72], [3.92, 6.78, 8.22], [6.44, 5.84, 6.67], [1.01, 4.47, 5.95]]}}, "density": {"method": "The volume that VASP's r²SCAN+rVV10 gave after the learned potential's quench.", "known_error": "It was 4% from the measured density (root mean square) in 45 oxide glasses and dense films.", "g_per_cm3": 2.28}, "thermal_conductivity": {"method": "Calculated by the harmonic theory of Allen and Feldman, in r²SCAN+rVV10 without spin, by our plane-wave PAW DFT code. That relaxed the cell's atoms again at its volume, to 0.003 eV/Å, and found its force constants by perturbation theory, at 500 eV and Γ. They were interpolated to 4×4×4 wavevectors, with the long-ranged forces of the Born charges. A mode's diffusivity sums its couplings to the others by the heat flux, and we gave that sum's delta function a Gaussian's standard deviation of 1.5 meV, which is four spacings of the lower half of the modes. The modes have Bose–Einstein statistics, and the structure is frozen at every temperature. Anharmonicity, the long free paths of sound waves, any electrons' heat and a film's interfaces are left out.", "known_error": "It usually reads low, and it failed its check on films. For about 55 bulk oxide glasses at room temperature, it gave a median 0.8 of the measured value, and 0.65 to 1.1 for eight in ten. About a quarter of those were measured as diffusivities, which we multiplied by our own heat capacities. For 19 oxide and nitride films the median was 0.8 too, but that range was 0.5 to 1.6, and it predicted the changes between one laboratory's films no better than assuming none. In–Zn and In–Ga–Zn oxides read 0.45 to 0.75, and no oxide of Hf or Zr could be checked. Other temperatures are nearly unchecked, and the cold values can be much lower still, as Si₃N₄'s was at 100 K.", "at_300_k_w_per_m_k": 0.786, "along_x_y_and_z_at_300_k_w_per_m_k": [0.889, 0.827, 0.641], "by_temperature_w_per_m_k": {"100 K": 0.408, "150 K": 0.553, "200 K": 0.655, "250 K": 0.729, "300 K": 0.786, "400 K": 0.865, "500 K": 0.916, "600 K": 0.949}}, "dielectric_response": {"method": "Perturbation theory in r²SCAN+rVV10 by our DFT code, on a shifted 2×2×2 mesh, with the ions' part from the harmonic modes at Γ. One soft mode can dominate that part in a cell.", "known_error": "These weren't themselves checked against measurements. In 356 oxide cells both constants were a median 2% above those of a method in VASP, whose static constant erred by about 25% against measured oxides. That one was 1.6 to 1.8 times too high for five of nine films with much La or Zr, and only 0.4 to 0.6 of the four highest measured constants, those of Nb₂O₅, SrTa₂O₆, LaLuO₃ and a bismuth borate.", "electronic_dielectric_constant": 2.16, "static_dielectric_constant": 3.98, "mean_born_charges_e": {"Al": 2.72, "O": -1.56, "P": 3.37, "Si": 3.25}}, "run_times": ["r²SCAN+rVV10 relaxation, perturbation theory with a field and Allen–Feldman sums in our DFT code (104 atoms): 429 s on 16 vCPUs (AMD EPYC)."]}